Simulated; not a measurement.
{"formula": "Ba2Ag2TeSeF2", "space_group": "P4mm", "property": "effective masses", "method": {"name": "r²SCAN without spin–orbit coupling or phonons, as the bare bands' conductivity masses, averaged over each edge's carriers at 300 K", "program": "The DFT code and BoltzTraP2 26.3.1", "known_error": "In our tests against HSE06 with spin–orbit coupling, r²SCAN's mean masses were 8% off for the electrons of 12 semiconductors and 13% off for the holes of nine, which were mostly too light."}, "notes": ["A carrier's mass is the harmonic mean over directions.", "The distance to the next band is the least at one k-point, among the states within 0.1 eV of the edge.", "Spin–orbit coupling on its heavy atoms can change the masses markedly.", "Spin–orbit coupling splits a degenerate valence top, and can make the holes' density-of-states mass lighter.", "Values are capped at 50 mₑ. A heavier mass is only rough, and the interpolation's noise can make it far too light.", "The remaining notes are on the crystal's structure and ground state.", "r²SCAN puts Cu's and Ag's filled d levels too high, so such a compound's gap is typically 0.6 to 1.1 eV too narrow, and can close.", "With spin–orbit coupling a gap in r²SCAN is usually too narrow, so it needn't be nearer the real one than the gap without."], "structure": {"cell": {"a": 4.449, "c": 9.616}, "sites": [["Ag", "2c", 0.5, 0, 0], ["Ba", "1a", 0, 0, 0.3269], ["Ba", "1b", 0.5, 0.5, 0.6307], ["Te", "1a", 0, 0, 0.8102], ["Se", "1b", 0.5, 0.5, 0.1773], ["F", "2c", 0.5, 0, 0.4818]], "relaxed_in": "r²SCAN", "starting_structure": "a calculated one from the Open Quantum Materials Database"}, "values": {"electron_mass_mₑ": 0.35, "electron_masses_by_direction_mₑ": {"in the ab plane": 0.32, "along c": 0.42}, "electron_density_of_states_mass_mₑ": 0.33, "effective_density_of_conduction_states_at_300_K_per_cm3": 4.9e+18, "conduction_bottom_at": "Γ", "distance_to_the_next_conduction_band_eV": 0.8, "hole_mass_mₑ": 0.78, "hole_masses_by_direction_mₑ": {"in the ab plane": 0.52, "along c": "over 50"}, "hole_density_of_states_mass_mₑ": 2.8, "effective_density_of_valence_states_at_300_K_per_cm3": 1.2e+20, "valence_top_at": "Γ", "distance_to_the_next_valence_band_eV": 0.0}, "ground_state": {"method": "r²SCAN", "program": "dft", "energy_above_hull_meV_per_atom": 4, "magnetic_order": "none"}, "notes_on_the_results": {"notes": ["Holes, whose edge lies at Γ: 0.52 mₑ in the ab plane and 51 along c, with a harmonic mean of 0.78. Their density-of-states mass, with all bands and valleys, is 2.84 mₑ. Two bands meet at the edge."]}, "run_times": {"this_property": ["r²SCAN single point with band energies, 3 runs (8 atoms, 75 k-points): from 13 s (bands at 1 k-point) to 40 s (bands at 120 k-points) on 4 vCPUs (AMD EPYC), summing to 70 s.", "r²SCAN single point with band energies, 4 runs (8 atoms, 75 k-points): from 13 s (bands at 231 k-points) to 15 s (bands at 320 k-points) on 16 vCPUs (AMD EPYC), summing to 56 s.", "BoltzTraP2, band interpolation and Boltzmann transport (8 atoms, 3 bands, 619 irreducible k-points): 17 s on 4 vCPUs (Intel Xeon).", "Together these used 21 vCPU-minutes."]}}